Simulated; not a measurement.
{"formula": "V2MoPt", "space_group": "P4/mmm", "property": "optical response and colour of a metal", "method": {"name": "r²SCAN", "program": "dft", "known_error": "In our tests on 21 metals, its reflectance near 633 nm missed the measured one by 4 percentage points in the median, but by 19 to 28 in copper, TiN and AuAl₂, and in an earlier test by 38 in VN."}, "notes": ["The spectrum is that of independent particles, without local fields or spin–orbit coupling. The free electrons' damping isn't calculated, but taken as 0.1 eV. The transitions between bands are smeared by 0.1 eV, and their lifetimes, which would smooth peaks and dips, are left out.", "A reflectance is a flat surface's at normal incidence, and the colour is that of its mirror reflection in daylight. They and ε are means over polarisations. The film is free-standing and has that mean ε, and the sunlight is AM1.5G. The sphere is far smaller than the wavelength, and a value for a range is a mean over photon energy. The dip is the lowest clear local minimum from 390 to 750 nm, and its place is only rough.", "These are the figures of the magnetic order that is given, and can change much with that order. The plasma energy and colour can be far off if the moments are false.", "The lowest plasmon is taken as the first energy at which ε₁ rises through zero with an ε₂ under 2, or under 5 if that zero is sharp. The strongest peak of energy loss can lie far higher. Over 8 eV ε₁ often grazes zero, so the plasmon can be many eV wide, and another zero could have counted. Its energy hasn't been tested against measurement.", "The remaining notes are on the crystal's structure and ground state.", "r²SCAN can give a metal moments that are too large, or that the real one lacks, and can choose the wrong order."], "structure": {"cell": {"a": 4.247, "c": 3.208}, "sites": [["V", "2e", 0, 0.5, 0.5], ["Mo", "1a", 0, 0, 0], ["Pt", "1c", 0.5, 0.5, 0]], "relaxed_in": "r²SCAN", "starting_structure": "a calculated one from the Alexandria database"}, "values": {"unscreened_plasma_energy_of_free_electrons_eV": 4.86, "least_unscreened_plasma_energy_over_polarisations_eV": 4.37, "polarisation_of_plasmon_and_onset": "along c", "lowest_plasmon_eV": 11.18, "interband_onset_eV": null, "reflectance_percent": {"450 nm": 57, "550 nm": 60, "633 nm": 60, "650 nm": 59}, "permittivity_at_633_nm": {"ε1": 6.4, "ε2": 35}, "dip_in_reflectance": {"wavelength_nm": 460, "reflectance_percent": 56}, "interband_ε2": {"0.5 eV": 87, "0.75 eV": 49, "1 eV": 38, "1.25 eV": 33, "1.5 eV": 38, "2 eV": 36, "3 eV": 28, "5 eV": 10}, "colour_CIELAB": {"L*": 82, "a*": 0, "b*": 3, "C*": 3}, "sunlight_absorbed_by_an_opaque_piece_percent": 37, "daylight_through_a_10_nm_film_percent": 13, "width_of_hyperbolic_range_eV": 0.0, "absorption_of_a_small_sphere_in_water_um2_per_um3": {"400 to 700 nm": 9.0, "700 to 1350 nm": 3.8}, "mean_interband_ε2_from_800_to_2500_nm": 45}, "ground_state": {"method": "r²SCAN", "program": "dft", "energy_above_hull_meV_per_atom": 88, "magnetic_order": "ferrimagnetic"}, "notes_on_the_results": {"notes": ["The free electrons' plasma energy is 4.86 eV (4.4 across c and 5.7 along c). The plasmon is given for light polarised along c, where the crystal conducts best. That polarisation's ε₁ first rises through zero at 1.76 eV, but with an ε₂ of 29 that is too damped to count as a plasmon. The lowest zero that is sharp, or has little loss, is the plasmon at 11.18 eV.", "For light polarised along c, the ε₂ of the transitions between bands is already over 1 at 0.3 eV, the lowest energy that is looked at, so no onset is given. A clear window, in which it stays under 1 just above the plasmon, is looked for only where the plasmon lies under 5 eV.", "The absorption of a small sphere of it in water has no strong, clear peak between 0.5 and 5 eV, but rises to 48 μm² per μm³ by 5 eV. The sphere's plasmon needs ε₁ near −3.5 and a small ε₂.", "From 1.05 eV to 1.76 eV, ε₁ is negative for one polarisation and positive for another, and that is the widest of several such stretches. But to count as hyperbolic it has to be larger in size than ε₂ in both, and no such range is 0.05 eV wide. Within that stretch it comes nearest at 1.21 eV, where ε is 6.9 + 35i across c and −7.1 + 34i along c."]}, "run_times": {"this_property": ["r²SCAN single point with independent-particle optics (4 atoms, 3,388 k-points, 1,694-point k-mesh for the optics, 71 bands, k·p interpolation between the k-points, spin-polarised): 2.9 min on 4 vCPUs (Intel Xeon)."]}}